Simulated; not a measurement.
{"formula": "NaYMgWO6", "space_group": "P2_1", "property": "electronic permittivity and Born charges", "method": {"name": "HSE06 perturbation theory, with the ions held, on the structure from r²SCAN", "program": "dft", "known_error": "In our tests of HSE06 on 19 crystals without moments, the electronic permittivity was typically 2% from the measured one, and at worst 35% too low."}, "notes": ["The indices and the reflectance, at normal incidence, hold well below the gap and above the vibrations, and the polarisability is by Clausius and Mossotti's relation. A single permittivity is a mean over directions, and the single index and the reflectance follow from the mean electronic permittivity. The principal indices are listed lowest first, and the birefringence is their spread.", "Tensors have x along a and y in the plane of a and b, and a Born tensor is that of the atom at its site's listed position, with a row for each direction of the field. An element's sites are numbered in the structure's order.", "The structure's stability wasn't tested in HSE06.", "The values leave out spin–orbit coupling.", "The remaining notes are on the crystal's structure and ground state.", "In a wide-gap oxide of Ti, V, Nb, Ta, Mo or W, the gap in r²SCAN is typically 0 to 15% below the measured edge of absorption, by our tests."], "structure": {"cell": {"a": 5.334, "b": 5.499, "c": 7.782, "beta": 90.32}, "sites": [["Na", "2a", 0.2471, 0, 0.0013], ["Y", "2a", 0.2636, 0.0967, 0.5007], ["Mg", "2a", 0.2499, 0.5414, 0.7527], ["W", "2a", 0.2392, 0.5346, 0.2363], ["O", "2a", 0.0529, 0.2153, 0.778], ["O", "2a", 0.075, 0.2346, 0.2172], ["O", "2a", 0.1469, 0.5009, 0.4955], ["O", "2a", 0.3272, 0.5637, 0.0117], ["O", "2a", 0.4418, 0.8129, 0.3132], ["O", "2a", 0.4665, 0.8375, 0.6868]], "relaxed_in": "r²SCAN", "starting_structure": "a calculated one from the Open Quantum Materials Database"}, "values": {"electronic_permittivity": 3.76, "refractive_index": 1.94, "principal_refractive_indices": [1.904, 1.951, 1.959], "birefringence": 0.055, "reflectance_below_the_gap": 0.102, "electronic_polarisability_Å3_per_formula_unit": 13.0, "electronic_permittivity_tensor": [[3.81, 0, 0.01], [0, 3.84, 0], [0.01, 0, 3.63]], "born_charges_e": [{"site": "Na", "mean": 1.14, "tensor": [[1.09, -0.02, 0.11], [-0.05, 1.09, 0.02], [-0.05, -0.11, 1.25]]}, {"site": "Y", "mean": 3.67, "tensor": [[3.99, -0.28, 0.05], [-0.23, 3.88, -0.41], [-0.06, -0.31, 3.16]]}, {"site": "Mg", "mean": 2.63, "tensor": [[2.57, 0.26, -0.3], [-0.26, 2.69, 0.01], [0.26, 0.09, 2.63]]}, {"site": "W", "mean": 6.27, "tensor": [[6.36, 0.22, 0.01], [0.14, 6.49, -0.08], [-0.05, 0, 5.97]]}, {"site": "O1", "mean": -2.16, "tensor": [[-3.01, -0.96, 0.19], [-1.1, -2.03, -0.09], [-0.04, -0.13, -1.44]]}, {"site": "O2", "mean": -2.2, "tensor": [[-1.85, -0.89, -0.1], [-0.93, -3.22, 0.08], [-0.3, -0.14, -1.54]]}, {"site": "O3", "mean": -2.38, "tensor": [[-2.39, 0.24, 0.55], [0.38, -2.11, 0.18], [0.39, 0.18, -2.62]]}, {"site": "O4", "mean": -2.15, "tensor": [[-1.37, -0.11, 0.53], [-0.02, -1.23, 0.24], [0.66, 0.25, -3.84]]}, {"site": "O5", "mean": -2.44, "tensor": [[-2.41, -0.76, -0.5], [-0.73, -3.17, -0.8], [-0.37, -0.52, -1.75]]}, {"site": "O6", "mean": -2.39, "tensor": [[-2.97, -0.54, -0.52], [-0.48, -2.39, -0.28], [-0.43, -0.11, -1.81]]}]}, "ground_state": {"method": "r²SCAN", "program": "dft", "energy_above_hull_meV_per_atom": 0, "magnetic_order": "none"}, "run_times": {"this_property": ["HSE06 single point (20 atoms, 12 k-points): 20 s on 16 vCPUs (Intel Xeon).", "HSE06 DFPT permittivity and Born charges with their ground state (20 atoms, 12 k-points, further k-points of its own for the field's response): 1.8 min on 16 vCPUs (Intel Xeon).", "Together these used 34 vCPU-minutes."]}}